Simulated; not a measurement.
{"step": "ZrBr2* → ZrBr* + Br*", "face": "ZrSi₂(021)", "about": "Part of a network of reactions for the thermal atomic layer deposition of ZrSi2 on itself. The slab was cut from the crystal at rev-vdW-DF2's lattice (a = 3.698, b = 14.789, c = 3.674 Å), and is 8.9 Å thick, with its lowest 56% of atoms held and Si outermost. In rev-vdW-DF2 it had the lowest surface energy, by only 2.8%, of 36 endings of 9 low-index faces that aren't polar, each in its smallest cell, at chemical potentials midway between those of the film's equilibria with its two neighbouring solids. In rev-vdW-DF2's tests of this slab with Cl, CO and an adatom, a finer k-mesh than the energies' moved an energy of adsorption by up to 0.02 eV (1.3%), a wider cell (where the site was the same) by 0.03 eV (2.3%), and more held layers by 0.10 eV (7.1%), where the percentages are of those energies' mean size. By rev-vdW-DF2's static energies this ending would take up more Si even at the film's Si-poor limit, so a lone fragment here binds to a face that would probably be partly covered.", "method": "Plane-wave PAW DFT in our DFT code. rev-vdW-DF2 made the structures and vibrations, from starts that learned potentials proposed, and r²SCAN+rVV10, optB88-vdW and RPBE are single points on those structures. optB88-vdW is close kin to rev-vdW-DF2, so their agreement shows little, and RPBE has no dispersion, so it binds large fragments too weakly. A star marks what is adsorbed. Each fragment is alone in its cell on a clean face, where a film that grows is crowded and rough. Energies are electronic, with no zero-point energy unless they say so. The slab is Zr18Si36, with its lowest 30 atoms held, in a cell of 0.92 nm² by 25 Å, with a dipole correction. Its k-mesh is 2×2 shifted for structures and 3×3 for energies, which are extrapolated from a Gaussian smearing of 0.2 eV. Each energy had a search for lower electronic states. rev-vdW-DF2's also tested for a magnet, and the other methods have spin only where it found one. Wavenumbers are with the slab held still, so by the reduced mass the stretch of a bond to one of its atoms is too low, by up to about half where that atom is much the lighter. Reactants and products are each at their lowest found, and apart, from runs that aren't among those timed here. Atoms count as bonded within 1.22 times the sum of their covalent radii plus 0.1 Å, and hollows of different stacking aren't told apart.", "search": "The learned potential PET-MAD began 18 scans and 40 guesses with the bonds half made, and refined the lowest, which it also tried at 24 other places. Another learned potential climbed from 32 copies of the lowest tops. DFT tried 2 of the lowest paths, and a lower one may exist. Moves between sites and conformers are taken to be faster than the step. One calculator jumped between all these structures, which is the likely cause of any warning on its trajectory's energy.", "known_errors": ["Against 15 barriers of small molecules on Ru, Rh, Ir and NiAl, derived from measurements (three are those of functionals that match molecular beams, one of them RPBE), the mean absolute error was 0.41 eV (46% of the mean size) in rev-vdW-DF2, 0.50 (55%) in r²SCAN+rVV10, 0.35 (39%) in optB88-vdW and 0.16 (18%) in RPBE. On average rev-vdW-DF2 put the 7 from the gas 0.56 eV (77%) too low, the 5 splittings on the surface 0.29 eV (31%) too low and the 3 recombinations 0.28 eV (22%) too high. In rev-vdW-DF2, 29 differences between them of over 0.2 eV (0.87 on average) were 58% off, and 86% had the right sign. So rev-vdW-DF2 missed our pass mark (0.2 eV and 25%, with differences under 50% off and 85% right in sign). RPBE met it. Trends between faces are barely tested. No measured case had a halogen, a precursor or a large ligand, or was on Mo or a silicide.", "In all 26 whole reactions that were checked against tabulated enthalpies (of metal halides, carbonyls and RuO₄), all four methods put the way from the gaseous precursor to the film too far uphill, by a mean 1.6 to 1.9 eV a molecule (47% to 57% of the mean size). Their spread doesn't show this error, and how it's shared among the steps is unknown.", "A random 162 steps were searched again on PET-MAD alone, about three times as hard and from another seed. In rev-vdW-DF2 its top was over 0.1 eV lower (about 14% of a typical barrier) in 24, and that much higher in 11. Only 10 of the lower ones were converged saddles that lead to the products, and those were at most 0.5 eV lower.", "As a test of the program alone, VASP made r²SCAN+rVV10 single points on the same structures for 1099 steps of smaller fragments without spin. Its barriers differed from our DFT code's by a mean 0.004 eV (0.6% of their mean size), and by at most 0.03."], "outcome": "The top is a saddle that was converged on DFT's forces, with a negative curvature along its mode. DFT relaxations from its two sides gave the structures before and after it. Those could stop at 0.05 eV/Å, so either may be a shelf and no true minimum.", "top_above_the_reactants_eV": {"rev-vdW-DF2": 0.73, "r²SCAN+rVV10": 0.84, "optB88-vdW": 0.74, "RPBE": 0.77, "range": "0.11 eV, 14% of their mean size (0.11 eV without RPBE)"}, "reaction_energy_eV": {"rev-vdW-DF2": 0.05, "r²SCAN+rVV10": 0.0, "optB88-vdW": 0.07, "RPBE": 0.0, "range": "0.07 eV, of values near zero (0.07 eV without RPBE)", "signs": "too near zero to tell"}, "rates": {"about": "By transition-state theory, at kT/h over the highest in free energy of the top and the two sides, with no tunnelling, diffusion or count of equivalent paths. Where two fragments meet, a constant is per site, and is to be multiplied by both coverages. The adsorbate's atoms vibrate harmonically on a rigid slab, with imaginary modes and those under 50 cm⁻¹ raised to that, which understates the entropy of what is loosely bound.", "°C": [200, 300, 400], "forward": {"rev-vdW-DF2_zero_point_change_to_the_top_eV": -0.01, "rev-vdW-DF2_prefactor_over_the_top_at_300_°C_per_s": "3.5e+12", "log10_rate_constant_per_s": {"rev-vdW-DF2": [4.9, 6.2, 7.2], "r²SCAN+rVV10": [3.7, 5.2, 6.3], "optB88-vdW": [4.8, 6.1, 7.1], "RPBE": [4.5, 5.9, 6.9], "range": [1.2, 1.0, 0.9], "range_without_RPBE": [1.2, 1.0, 0.9]}}, "backward": {"rev-vdW-DF2_zero_point_change_to_the_top_eV": -0.01, "rev-vdW-DF2_prefactor_over_the_top_at_300_°C_per_s": "3.8e+12", "log10_rate_constant_per_s": {"rev-vdW-DF2": [5.4, 6.7, 7.6], "r²SCAN+rVV10": [3.7, 5.3, 6.4], "optB88-vdW": [5.6, 6.8, 7.7], "RPBE": [4.5, 5.9, 6.9], "range": [1.9, 1.5, 1.3], "range_without_RPBE": [1.9, 1.5, 1.3]}}}, "in_rev-vdW-DF2": {"apart": {"ZrBr2*": "Zr to 3 Si and 3 Zr; Br to 1 Zr", "ZrBr*": "Zr to 4 Si and 2 Zr", "Br*": "Br to 1 Si and 1 Zr"}, "along_the_path": {"before": {"eV_against_the_top_on_the_structures_mesh": -0.72, "parting_Zr1–Br2_Å": 2.58, "bonded": "Zr to 3 Si and 3 Zr; Br to 1 Zr (×2)"}, "top": {"eV_against_the_top_on_the_structures_mesh": 0.0, "parting_Zr1–Br2_Å": 3.17, "bonded": "Zr to 4 Si and 2 Zr; Br to 1 Si and 1 Zr"}, "after": {"eV_against_the_top_on_the_structures_mesh": -0.36, "parting_Zr1–Br2_Å": 4.03, "bonded": "Zr to 4 Si and 3 Zr; Br to 1 Si and 2 Zr"}}, "at_the_top": {"bonds_to_the_slab_Å": {"Zr1–Si(s)": [2.64, 2.68, 2.9, 3.18], "Zr1–Zr(s)": [3.06, 3.18], "Br2–Zr(s)": [2.81], "Br2–Si(s)": [2.89]}, "own_bonds_Å": {"Zr1–Br2": 3.17, "Zr1–Br3": 2.52}, "bader_charge_e": 0.31, "bader_charges_e": {"Zr1": 1.43, "Br2": -0.55, "Br3": -0.57}, "work_function_eV": {"clean": 4.95, "with_it": 5.4}, "d_band_centre_of_the_bonded_atoms_when_clean_eV": 1.31, "largest_move_of_a_slab_atom_Å": 0.24, "wavenumbers_cm-1": "72i 13 38 57 107 116 127 150 277", "structure_Å": "Zr1 0.00 0.00 0.85; Br2 -2.46 -1.90 1.42; Br3 -0.03 0.54 3.31; Si(s) 0.49 -0.19 -2.00; Zr(s) -2.21 -0.75 -1.13; Zr(s) -0.04 2.48 -1.15; Si(s) 2.20 0.92 -0.36; Si(s) 0.17 -2.28 -0.47; Si(s) -2.49 1.81 0.02; Si(s) -4.85 -1.06 0.03"}}, "run_times": ["a search for a fragment's poses with the learned potential PET-MAD (57 atoms): 310 s on 16 vCPUs (Intel Xeon).", "a search for a step's saddles with the learned potential PET-MAD (57 atoms): 304 s on 16 vCPUs (Intel Xeon).", "rev-vdW-DF2 search for a saddle and its ends in our DFT code, with the learned potential PET-MAD choosing the steps (57 atoms): 538 s on 16 vCPUs (Intel Xeon).", "rev-vdW-DF2 relaxation of a slab in our DFT code (54 atoms): 18 s on 16 vCPUs (AMD EPYC).", "rev-vdW-DF2 single point on a slab in our DFT code, with a search for lower electronic states, 3 runs (54 to 57 atoms): 11 to 265 s each on 16 vCPUs (AMD EPYC, Intel Xeon).", "r²SCAN+rVV10 single point on a slab in our DFT code, with a search for lower electronic states, 2 runs (54 to 57 atoms): 72 to 105 s each on 16 vCPUs (AMD EPYC, Intel Xeon).", "optB88-vdW single point on a slab in our DFT code, with a search for lower electronic states, 2 runs (54 to 57 atoms): 40 to 50 s each on 16 vCPUs (Intel Xeon).", "RPBE single point on a slab in our DFT code, with a search for lower electronic states, 2 runs (54 to 57 atoms): 14 to 16 s each on 16 vCPUs (AMD EPYC).", "searches for saddles and their ends with a learned potential, and not DFT (57 atoms): 20 s on one shared H100.", "rev-vdW-DF2 force constants of an adsorbate by finite differences in our DFT code (57 atoms): 267 s on 16 vCPUs (Intel Xeon)."]}